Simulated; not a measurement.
{"formula": "Ca4Ni3C5", "space_group": "C2/m", "property": "dilute substitutional solute", "of": {"solute": "Cu"}, "method": {"name": "r²SCAN supercell, relaxed in a fixed cell and corrected for its strain", "program": "dft", "known_error": "In pure non-magnetic metals, plain r²SCAN missed 22 measured heats of solution by 0.13 eV on average and up to 0.5, 32 changes of volume by 0.6 Å³ and up to 3.8, with transition metals' the worst, and 18 bindings with a vacancy by 0.07 eV and up to 0.2, and all three heats at saturation were 0.3 to 0.7 eV too high; no compound was checked."}, "notes": ["One atom of Cu took the place of one of Ni or C or Ca in a supercell of 60 atoms that repeats every 9.7 Å, and the atoms were relaxed in the fixed cell. Each of seven unlike sites was calculated.", "An element's sites are numbered in the order in which the structure lists them."], "caution": "Some of these results are doubtful; see the notes after them.", "structure": {"cell": {"a": 11.049, "b": 3.744, "c": 9.743, "beta": 112.56}, "sites": [["Ca", "4i", 0.1001, 0, 0.3983], ["Ca", "4i", 0.2555, 0, 0.8368], ["Ni", "2a", 0, 0, 0], ["Ni", "4i", 0.4589, 0, 0.163], ["C", "2b", 0, 0.5, 0], ["C", "4i", 0.3277, 0, 0.3888], ["C", "4i", 0.3983, 0, 0.3095]], "relaxed_in": "r²SCAN", "starting_structure": "a calculated one from the Materials Project"}, "values": {"replaces": "Ni", "site": ["Ni", "2a", 0, 0, 0], "heat_of_solution_from_its_element_eV": 0.2, "chemical_potential_of_the_replaced_atom_for_that_heat_from_its_element_eV": -0.28, "heat_of_solution_at_saturation_eV": 0.34, "change_of_volume_Å3_per_solute_atom": 2.8}, "ground_state": {"method": "r²SCAN", "program": "dft", "energy_above_hull_meV_per_atom": 0, "magnetic_order": "none"}, "notes_on_the_results": {"notes": ["Its heat of solution on Ni1 is 0.20 eV, counted from fcc Cu (space group Fm-3m). That is for the growth of the host that favours the solute most, with a chemical potential, counted from the element at 0 K, of −0.28 eV for Ni, in equilibrium with elemental Ca and solid Ca₂C₃ from our own calculations. The heat would be 0.63 eV on Ni2, 2.06 eV on C1, 2.11 eV on Ca1, 2.13 eV on Ca2, 2.35 eV on C3 and 2.43 eV on C2, in the growth that favours each. So those differences needn't be site preferences. The Cu prefers the site of Ni1 to that of C1 by 1.87 eV where the host is grown poorest in Ni, the site of Ni1 to that of C1 by 1.82 eV where it is poorest in C, and the site of Ni1 to that of Ca1 by 1.69 eV where it is poorest in Ca. At saturation the heat on Ni1 is 0.34 eV, with chemical potentials, counted from the elements at 0 K, of −0.12 eV for Cu and −0.26 eV for Ni, in equilibrium with solid Ca₂C₃ from our own calculations, solid CaCu₅ from the Materials Project and solid CaCu from the Materials Project. That heat depends on how stable solid Ca₂C₃ really is, for which only a predicted structure was used. The higher the heat at saturation, the less dissolves.", "With the Cu on Ni1, relaxing moves the nearest atoms: 2 C by 0.04 Å outwards. The Cu stays on the site, and as nearest neighbours has 2 C at 1.91 Å. By the cell's stress and the host's bulk modulus, each atom of Cu would swell the crystal by 2.8 Å³, or 18% of a mean atom's volume. The Cu has next to no moment.", "On Ni2 the Cu would change the volume by +2.1 Å³, and has 2 C at 1.84 Å. On C1 it would change the volume by +4.5 Å³, ends 1.82 Å off the site, and has 3 Ni at 2.20 to 2.42 Å. On Ca1 it would change the volume by −3.0 Å³, ends 1.04 Å off the site, and has 1 C at 1.97 Å. On Ca2 it would change the volume by −10.7 Å³, ends 0.60 Å off the site, and has 1 C at 2.08 Å.", "No site between the atoms was calculated. Each cell was relaxed again after the Cu had been pushed 0.3 Å off its place, so that no symmetry could hold it. That lowered the cell's energy by 1.50 eV for the lone Cu on C1, and the results above are for that form. A lower form may still have been missed. Zero-point motion and the entropy of vibrations are left out."]}, "run_times": {"this_property": ["Choice of a supercell: 2 s on 16 vCPUs (Intel Xeon).", "r²SCAN single point, 21 runs: from 11 s (12 atoms, 810 k-points) to 12 min (60 atoms, 162 k-points, spin-polarised) on 16 vCPUs, summing to 58 min.", "r²SCAN relaxation in a fixed cell, 24 runs (60 atoms, 3×3×3 k-mesh): from 19 s (5 steps) to 4.5 min (spin-polarised, 7 steps) on 16 vCPUs, summing to 41 min.", "Together these used 26 vCPU-hours.", "Its runs, timed or not, include those on the perfect crystal, but not any shared ones behind its elements' energies and its competing phases."]}}